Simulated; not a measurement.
{"formula": "PuTiO3Cl", "space_group": "C2/m", "property": "orbital make-up of the electronic states", "method": {"name": "r²SCAN+U (U = 1 eV on Pu and 1.4 eV on Ti), with Löwdin's projections of the states", "program": "dft", "known_error": "We haven't tested it with a U on an f shell, and without a U another choice of orbitals often changes a share by 10 to 60% of itself, and typically moves a centre by 0.1 eV, or by 0.3 for an early metal's d and 0.7 for a metal's p."}, "notes": ["The DFT code projects the states on free atoms' orbitals, made orthogonal by Löwdin's method, and our own script averages over energy, so counts and shares are approximate.", "A shell's centre is the mean energy of the middle 80% of its filled states, over all its element's atoms, and its marks are the means around their 10% and 90% points. Its count includes its share of the bonds, so a formally empty shell has one too.", "What a shell has below the lowest energy that is counted, as in the 2s bands of N, O and F, is left out, so its count can be short.", "Energies are from the valence-band top, and states are counted down to −12 eV. A shell may have gaps between its marks, so its centre is a mean and needn't be a level. Weight in a distant band can pull a mark far out, and the centre too.", "The U lowers the filled states of the shell that it acts on and raises the empty ones, so these figures depend on its size.", "In reality the 5f states of Pu are much changed by spin–orbit coupling and by correlation, which are left out, so their figures are only a rough guide.", "The shares of the highest filled and the lowest empty state are means over any states that are degenerate with them. Those within 0.3 eV can differ, since a flatter band nearby can outweigh that state.", "The rest of the states lies in shells that aren't named, such as most elements' outer s, or in no orbital, as between the atoms. Most metals' empty p shells aren't projected on, so their neighbours' counts and shares take in part of that weight.", "The d shell of Pu is wide enough to take in part of the neighbours' states, so its weight in the filled states can be too high.", "The remaining notes are on the crystal's structure and ground state.", "With spin–orbit coupling a gap in r²SCAN+U is usually too narrow, so it needn't be nearer the real one than the gap without.", "r²SCAN+U can choose the wrong magnetic order, or give one to a crystal that really has none."], "caution": "The crystal's structure or ground state is in some doubt; see the notes after the results.", "structure": {"cell": {"a": 9.791, "b": 3.937, "c": 10.331, "beta": 106.62}, "sites": [["Pu", "4i", 0.2224, 0, 0.2042], ["Ti", "4i", 0.3782, 0, 0.5629], ["O", "4i", 0.1683, 0, 0.4418], ["O", "4i", 0.3505, 0, 0.7354], ["O", "4i", 0.4233, 0, 0.3816], ["Cl", "4i", 0.1119, 0, 0.9011]], "relaxed_in": "r²SCAN+U (U = 1 eV on Pu and 1.4 eV on Ti)", "starting_structure": "a guess, made by putting other elements into another crystal's structure, and relaxing or resizing it with learned potentials"}, "values": {"filled_shells": {"Pu 6d": {"electrons_per_atom": 1.2, "centre_eV": -4.87, "lower_mark_eV": -5.9, "upper_mark_eV": -3.0}, "Pu 5f": {"electrons_per_atom": 5.2, "centre_eV": -0.82, "lower_mark_eV": -2.9, "upper_mark_eV": -0.1}, "Ti 3d": {"electrons_per_atom": 1.9, "centre_eV": -5.13, "lower_mark_eV": -6.1, "upper_mark_eV": -3.4}, "O 2p": {"electrons_per_atom": 4.8, "centre_eV": -4.29, "lower_mark_eV": -6.0, "upper_mark_eV": -2.9}, "Cl 3p": {"electrons_per_atom": 5.3, "centre_eV": -4.28, "lower_mark_eV": -5.4, "upper_mark_eV": -3.3}}, "shares_within_0.3_eV_of_the_valence_band_top_percent": {"Pu 5f": 93, "O 2p": 3, "Cl 3p": 1, "Pu 6d": 1, "Ti 3d": 1, "the rest": 1}, "shares_within_0.3_eV_of_the_conduction_band_bottom_percent": {"Ti 3d": 46, "Pu 5f": 46, "O 2p": 4, "Pu 6d": 2, "the rest": 2}, "shares_of_the_highest_filled_state_percent": {"Pu 5f": 92, "O 2p": 5, "Cl 3p": 2, "the rest": 1}, "shares_of_the_lowest_empty_state_percent": {"Ti 3d": 81, "Pu 5f": 13, "O 2p": 4, "Pu 6d": 1}, "other_spins_edge_below_the_valence_band_top_eV": 2.63, "other_spins_edge_above_the_conduction_band_bottom_eV": 0.08, "top_and_bottom_have_opposite_spins": false}, "ground_state": {"method": "r²SCAN+U", "program": "dft", "energy_above_hull_meV_per_atom": 0, "magnetic_order": "ferromagnetic", "kind_of_order_is_decided_in_this_method": false}, "notes_on_the_results": {"notes": ["The remaining notes are on the crystal's structure and ground state.", "The ground state's moments on plutonium are the spins alone, without the orbital moments that spin–orbit coupling brings. The real moments on plutonium, and their order, may be quite different, or they may vanish.", "The magnetic order is undecided, since the lowest states are too close to rank with confidence.", "The gap depends on the order: in r²SCAN+U and on the same k-points, another state, with opposed spins and no net moment, has a gap that is 0.05 eV wider.", "The electrons with a U may settle in several states, and this is the lowest that a search found in this cell."]}, "run_times": {"this_property": ["r²SCAN+U single point with density of states (12 atoms, 7×7×7 k-mesh, 16×16×16 k-mesh for the density of states, spin-polarised): 3.1 min on 16 vCPUs (Intel Xeon)."]}}